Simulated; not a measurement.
{"formula": "SrSe", "space_group": "Fm-3m", "property": "the electronic and static permittivities, Born charges and optical vibrations at Γ", "method": {"name": "the dielectric response, starting from the crystal as relaxed in r²SCAN", "program": "our DFT code", "run_in": "r²SCAN", "as_run": ["Our DFT code calculated the response to a field and the vibrations at Γ by perturbation theory in r²SCAN, for the relaxed crystal. The k-mesh may be coarse for the vibrations. It wasn't refined further, since a small error in their forces would change the static permittivity by under 4%."], "by_quantity": ["birefringence: r²SCAN, of the electrons alone, at long wavelengths; in size", "refractive index: r²SCAN, of the electrons alone, at long wavelengths"], "in_general": "Perturbation theory gives the electronic permittivity and, except in most magnets, the Born charges. Where it can't take the ground state's functional, another stands in. Harmonic vibrations give the ions' part. Against measurements, r²SCAN's electronic permittivity was typically 5% off (HSE06's 2%), at worst 31% high or 66% low, and the top frequency 3%. Across 120 crystals, r²SCAN's static permittivity was typically 4% off below 20, and 21% above. Our DFT code gives the electrons' response and force constants. A repeat uses VASP. Our own scripts take slopes where runs give only forces or Berry phases, impose symmetry and sum rules, find the modes, and apply Gonze and Lee's formulas."}, "notes": ["Our DFT code calculated the response to a field and the vibrations at Γ by perturbation theory in r²SCAN, for the relaxed crystal. The k-mesh may be coarse for the vibrations. It wasn't refined further, since a small error in their forces would change the static permittivity by under 4%."], "structure": {"cell": {"a": 6.276}, "sites": [["Sr", "4a", 0, 0, 0], ["Se", "4b", 0.5, 0.5, 0.5]], "relaxed_in": "r²SCAN", "starting_structure": "a measured one from the Crystallography Open Database"}, "values": {"electronic_permittivity": 4.69, "static_permittivity": 10.5, "refractive_index": 2.165, "birefringence": 0, "lowest_optical_vibration_at_Γ_in_cm⁻¹": 135, "highest_vibration_at_Γ_without_the_longitudinal_shift_in_cm⁻¹": 135, "highest_vibration_at_Γ_with_the_longitudinal_shift_in_cm⁻¹": 202}, "notes_on_the_results": {"notes": ["Electronic permittivity ε∞, with the ions held: 4.69. Well below the gap and above the vibrations, the mean gives a refractive index of 2.165.", "Born charges in e, as means over directions: Sr +2.35, Se −2.35.", "Static permittivity, with the ions free and the cell held: 10.5. The ions' part comes from the vibration at 135 cm⁻¹, whose kinetic energy is 53% Se and 47% Sr.", "Optical vibrations at Γ, without the longitudinal shift, in cm⁻¹: 135* (×3). Those marked * are infrared-active. With the field that a long polar wave brings, the highest frequency in any direction is 202 cm⁻¹."]}, "run_times": {"this_calculation": ["Our DFT code, r²SCAN DFPT Γ-point phonons, permittivity and Born charges with their ground state (2 atoms, 5×5×5 k-mesh, 6×6×6 k-mesh for the field's response in a reduced basis): 17 s on 4 vCPUs (AMD EPYC)."]}}